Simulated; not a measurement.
{"formula": "C15H8BrCl2FO", "space_group": "Pc", "property": "orbital make-up of the electronic states", "method": {"name": "r²SCAN+rVV10, with Löwdin's projections of the states", "program": "our DFT code", "known_error": "In our tests on 61 crystals, our DFT code and VASP agreed within 0.05 eV on a centre and 1 point on a share nine times in ten, but another choice of orbitals often changes a share by 10 to 60% of itself, and typically moves a centre by 0.1 eV, or by 0.3 for an early metal's d and 0.7 for a metal's p."}, "notes": ["Our DFT code projects the states on free atoms' orbitals, made orthogonal by Löwdin's method, and our own script averages over energy, so counts and shares are approximate.", "A shell's centre is the mean energy of the middle 80% of its filled states, over all its element's atoms, and its marks are the means around their 10% and 90% points. Its count includes its share of the bonds, so a formally empty shell has one too.", "What a shell has below the lowest energy that is counted, as in the 2s bands of N, O and F, is left out, so its count can be short.", "Energies are from the valence-band top, and states are counted down to −12 eV. A shell may have gaps between its marks, so its centre is a mean and needn't be a level. Weight in a distant band can pull a mark far out, and the centre too.", "The shares of the highest filled and the lowest empty state are means over any states that are degenerate with them. Those within 0.3 eV can differ, since a flatter band nearby can outweigh that state.", "The rest of the states lies in shells that aren't named, such as most elements' outer s, or in no orbital, as between the atoms.", "These states are calculated without spin–orbit coupling, which would split Br 4p.", "The remaining notes are on the crystal's structure and ground state.", "In a crystal of molecules, the gap in r²SCAN+rVV10 was typically 35 to 45% narrower than by G₀W₀ in our tests."], "structure": {"cell": {"a": 6.586, "b": 14.245, "c": 7.399, "beta": 95.31}, "sites": [["C", "2a", 0, 0.0061, 0], ["C", "2a", 0.0916, 0.1846, 0.5496], ["C", "2a", 0.1226, 0.2867, 0.5952], ["C", "2a", 0.1898, 0.0206, 0.5812], ["C", "2a", 0.234, 0.1153, 0.6049], ["C", "2a", 0.2907, 0.3367, 0.5201], ["C", "2a", 0.3766, 0.3035, 0.3742], ["C", "2a", 0.5465, 0.3051, 0.0959], ["C", "2a", 0.5412, 0.3374, 0.2752], ["C", "2a", 0.7037, 0.3304, 0.994], ["C", "2a", 0.7006, 0.3952, 0.3501], ["C", "2a", 0.8626, 0.3862, 0.071], ["C", "2a", 0.8601, 0.4183, 0.2485], ["C", "2a", 0.8586, 0.0629, 0.4427], ["C", "2a", 0.9022, 0.1569, 0.468], ["H", "2a", 0.3009, 0.0321, 0.1283], ["H", "2a", 0.3057, 0.2392, 0.319], ["H", "2a", 0.4241, 0.2604, 0.0373], ["H", "2a", 0.7059, 0.3065, 0.8554], ["H", "2a", 0.7032, 0.4195, 0.4886], ["H", "2a", 0.7875, 0.2088, 0.4254], ["H", "2a", 0.988, 0.4038, 0.9921], ["H", "2a", 0.9835, 0.462, 0.3076], ["O", "2a", 1.007, 0.3241, 0.6927], ["Br", "2a", 0.3564, 0.4527, 0.6342], ["Cl", "2a", 0.4659, 0.1445, 0.7207], ["Cl", "2a", 0.9386, 0.123, 0.9752], ["F", "2a", 0.6762, 0.0379, 0.363]], "relaxed_in": "r²SCAN+rVV10", "starting_structure": "a measured one from the Crystallography Open Database"}, "values": {"filled_shells": {"C 2p": {"electrons_per_atom": 2.7, "centre_eV": -4.88, "lower_mark_eV": -9.5, "upper_mark_eV": -0.9}, "H 1s": {"electrons_per_atom": 0.7, "centre_eV": -5.64, "lower_mark_eV": -9.7, "upper_mark_eV": -2.8}, "O 2p": {"electrons_per_atom": 4.5, "centre_eV": -3.43, "lower_mark_eV": -6.7, "upper_mark_eV": -0.6}, "Br 4p": {"electrons_per_atom": 5.0, "centre_eV": -2.11, "lower_mark_eV": -5.4, "upper_mark_eV": -0.6}, "Cl 3p": {"electrons_per_atom": 5.0, "centre_eV": -3.34, "lower_mark_eV": -6.7, "upper_mark_eV": -1.5}, "F 2p": {"electrons_per_atom": 5.2, "centre_eV": -6.15, "lower_mark_eV": -9.4, "upper_mark_eV": -3.4}}, "shares_within_0.3_eV_of_the_valence_band_top_percent": {"C 2p": 69, "Br 4p": 22, "O 2p": 5, "Cl 3p": 2, "the rest": 1}, "shares_within_0.3_eV_of_the_conduction_band_bottom_percent": {"C 2p": 76, "O 2p": 18, "Br 4p": 2, "Cl 3p": 1, "the rest": 4}, "shares_of_the_highest_filled_state_percent": {"C 2p": 68, "Br 4p": 22, "O 2p": 7, "Cl 3p": 2, "the rest": 1}, "shares_of_the_lowest_empty_state_percent": {"C 2p": 75, "O 2p": 18, "Br 4p": 2, "the rest": 4}}, "ground_state": {"method": "r²SCAN+rVV10", "program": "our DFT code", "energy_above_hull_meV_per_atom": 278, "magnetic_order": "none"}, "notes_on_the_results": {"notes": ["The remaining notes are on the crystal's structure and ground state.", "Its volume ends 5% smaller than in the measured structure from which it began. The calculation leaves out thermal and zero-point expansion."]}, "run_times": {"this_property": ["Our DFT code, r²SCAN+rVV10 single point with density of states (56 atoms, 48 k-points, 288-point k-mesh for the density of states): 6.6 min on 16 vCPUs (Intel Xeon)."]}}